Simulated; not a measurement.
{"formula": "LaAg5F8", "space_group": "I-4m2", "property": "band gap under pressure", "method": {"name": "r²SCAN, from cells of slightly less and more volume with the shape and atoms relaxed, at 0 K", "program": "dft", "known_error": "In our tests of r²SCAN on nine mostly stiff crystals without moments, the gap's dE/d ln V was on average 1.0 eV from the measured one and its dE/dP 7 meV per GPa, though a soft crystal's error per GPa can be many times that."}, "notes": ["The remaining notes are on the crystal's structure and ground state.", "r²SCAN puts Cu's and Ag's filled d levels too high, so such a compound's gap is typically 1 to 2 eV too narrow, and can close."], "values": {"gap_slope_with_pressure_meV_per_GPa": -64.1, "gap_slope_with_log_volume_eV": 4.71, "least_direct_gap_slope_with_log_volume_eV": 4.36, "hydrostatic_bulk_modulus_GPa": 73.4}, "structure": {"cell": {"a": 7.572, "c": 7.46}, "sites": [["Ag", "2a", 0, 0, 0], ["Ag", "8i", 0.2474, 0, 0.3272], ["La", "2c", 0, 0.5, 0.25], ["F", "8i", 0.2014, 0, 0.6492], ["F", "8i", 0.3133, 0, 0.0197]], "relaxed_in": "r²SCAN", "starting_structure": "a calculated one from the Alexandria database"}, "ground_state": {"method": "r²SCAN", "program": "dft", "energy_above_hull_meV_per_atom": 41, "band_gap_eV": 1.29, "magnetic_order": "none"}, "notes_on_the_results": {"notes": ["With 2% less and more volume (steps of 0.02 in ln V), and the shape and atoms relaxed, the pressure changes by +1.56 and −1.38 GPa, which is a bulk modulus of 73.4 GPa. Each 1% of volume changes a by 0.46% and c by 0.07%.", "The r²SCAN gap changes by −96 meV when squeezed and by +93 meV when stretched, so dE/d ln V is 4.71 eV and dE/dP is −64.1 meV per GPa.", "The least direct gap changes by −89 meV when squeezed and by +86 meV when stretched, so its dE/d ln V is 4.36 eV and its dE/dP is −59.4 meV per GPa."]}, "run_times": {"this_property": ["r²SCAN relaxation in a fixed cell, 7 runs (14 atoms, 192 k-points): from 11 s (1 step) to 22 s (4 steps) on 16 vCPUs, summing to 1.8 min.", "r²SCAN single point with band energies, 3 runs (14 atoms, 45 k-points, bands at 39 k-points): 17 to 18 s each on 4 vCPUs (AMD EPYC), summing to 53 s.", "Together these used 32 vCPU-minutes."]}}